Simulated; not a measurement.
{"formula": "Rb2Li2RhO4", "space_group": "C2/m", "property": "orbital make-up of the electronic states", "method": {"name": "r²SCAN, with Löwdin's projections of the states", "program": "our DFT code", "known_error": "In our tests on 61 crystals, our DFT code and VASP agreed within 0.05 eV on a centre and 1 point on a share nine times in ten, but another choice of orbitals often changes a share by 10 to 60% of itself, and typically moves a centre by 0.1 eV, or by 0.3 for an early metal's d and 0.7 for a metal's p."}, "notes": ["Our DFT code projects the states on free atoms' orbitals, made orthogonal by Löwdin's method, and our own script averages over energy, so counts and shares are approximate.", "A shell's centre is the mean energy of the middle 80% of its filled states, over all its element's atoms, and its marks are the means around their 10% and 90% points. Its count includes its share of the bonds, so a formally empty shell has one too.", "What a shell has below the lowest energy that is counted, as in the 2s bands of N, O and F, is left out, so its count can be short.", "Energies are from the valence-band top, and states are counted down to −12 eV, or −17 for Rb 4p. A shell may have gaps between its marks, so its centre is a mean and needn't be a level. Weight in a distant band can pull a mark far out, and the centre too.", "The shares of the highest filled and the lowest empty state are means over any states that are degenerate with them. Those within 0.3 eV can differ, since a flatter band nearby can outweigh that state.", "The rest of the states lies in shells that aren't named, such as most elements' outer s, or in no orbital, as between the atoms. Most metals' empty p shells aren't projected on, so their neighbours' counts and shares take in part of that weight.", "These states are calculated without spin–orbit coupling, which would split Rb 4p.", "The remaining notes are on the crystal's structure and ground state.", "r²SCAN can choose the wrong magnetic order, or give one to a crystal that really has none."], "caution": "The crystal's structure or ground state is in some doubt; see the notes after the results.", "values": {"filled_shells": {"Rb 4p": {"electrons_per_atom": 5.9, "centre_eV": -11.23, "lower_mark_eV": -12.2, "upper_mark_eV": -10.5}, "Rh 4d": {"electrons_per_atom": 7.1, "centre_eV": -3.21, "lower_mark_eV": -5.5, "upper_mark_eV": -0.4}, "O 2p": {"electrons_per_atom": 5.1, "centre_eV": -2.82, "lower_mark_eV": -5.1, "upper_mark_eV": -1.1}}, "shares_within_0.3_eV_of_the_valence_band_top_percent": {"Rh 4d": 49, "O 2p": 48, "the rest": 3}, "shares_within_0.3_eV_of_the_conduction_band_bottom_percent": {"Rh 4d": 57, "O 2p": 39, "the rest": 5}, "shares_of_the_highest_filled_state_percent": {"O 2p": 50, "Rh 4d": 47, "the rest": 4}, "shares_of_the_lowest_empty_state_percent": {"Rh 4d": 62, "O 2p": 33, "the rest": 5}, "other_spins_edge_below_the_valence_band_top_eV": 0.24, "other_spins_edge_above_the_conduction_band_bottom_eV": 1.3, "top_and_bottom_have_opposite_spins": false}, "structure": {"cell": {"a": 11.933, "b": 3.285, "c": 6.171, "beta": 107.82}, "sites": [["Rb", "4i", 0.1381, 0, 0.5571], ["Li", "4i", 0.3246, 0, 0.0048], ["Rh", "2a", 0, 0, 0], ["O", "4i", 0.1794, 0, 0.1304], ["O", "4i", 0.4851, 0, 0.1952]], "relaxed_in": "r²SCAN", "starting_structure": "a calculated one from the Alexandria database"}, "ground_state": {"method": "r²SCAN", "program": "our DFT code", "energy_above_hull_meV_per_atom": 5, "magnetic_order": "ferromagnetic", "kind_of_order_is_decided_in_this_method": false}, "notes_on_the_results": {"notes": ["The highest energy at which Rb 4p holds most of the states is −10.30 eV, and the next band begins 4.35 eV above that.", "The remaining notes are on the crystal's structure and ground state.", "The magnetic order is undecided, since an order that lay near or below parallel spins in rougher runs has no final run on this structure.", "A distortion to a lower symmetry strains the crystal by up to 0.8% and shifts atoms by up to 0.02 Å, which is averaged out in the structure that is given.", "Without a U, the gap in r²SCAN of a compound with moments on an open d shell can be several times too narrow.", "The ground state leaves out spin–orbit coupling, which is strong on Rh, and can change or remove the moments, and with them the order and any gap."]}, "run_times": {"this_property": ["Our DFT code, r²SCAN single point with density of states (36 atoms, 80 k-points, 448-point k-mesh for the density of states, spin-polarised): 18 min on 16 vCPUs (Intel Xeon)."]}}